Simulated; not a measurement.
{"formula": "Pb5Zr3Ti2O15", "space_group": "Cmm2", "property": "electronic permittivity and Born charges", "method": {"name": "HSE06 perturbation theory, with the ions held, on the structure from r²SCAN", "program": "dft", "known_error": "In our tests of HSE06 on 19 crystals without moments, the electronic permittivity was typically 2% from the measured one, and at worst 35% too low."}, "notes": ["Those differ slightly, which adds to the error of any difference between the runs, and can by itself fail a check.", "The indices and the reflectance, at normal incidence, hold well below the gap and above the vibrations, and the polarisability is by Clausius and Mossotti's relation. A single permittivity is a mean over directions, and the single index and the reflectance follow from the mean electronic permittivity. The principal indices are listed lowest first, and the birefringence is their spread.", "Tensors have x along a and y in the plane of a and b, and a Born tensor is that of the atom at its site's listed position, with a row for each direction of the field. An element's sites are numbered in the structure's order.", "The values leave out spin–orbit coupling.", "The remaining notes are on the crystal's structure and ground state.", "The gap in r²SCAN is typically 20 to 30% too narrow, by our tests."], "caution": "Some of these results are doubtful; see the notes after them.", "values": {"electronic_permittivity": 5.38, "refractive_index": 2.32, "principal_refractive_indices": [2.286, 2.335, 2.337], "birefringence": 0.051, "reflectance_below_the_gap": 0.158, "electronic_polarisability_Å3_per_formula_unit": 49.4, "electronic_permittivity_tensor": [[5.46, 0, 0], [0, 5.45, 0], [0, 0, 5.23]], "born_charges_e": [{"site": "Pb1", "mean": 3.52, "tensor": [[3.9, 0, 0], [0, 3.8, 0], [0, 0, 2.84]]}, {"site": "Pb2", "mean": 3.49, "tensor": [[3.65, 0, 0], [0, 3.71, -0.03], [0, 0.17, 3.11]]}, {"site": "Pb3", "mean": 3.5, "tensor": [[3.79, 0, 0], [0, 3.76, 0.05], [0, -0.08, 2.94]]}, {"site": "Zr1", "mean": 5.58, "tensor": [[5.36, 0, 0], [0, 5.66, 0], [0, 0, 5.73]]}, {"site": "Zr2", "mean": 5.65, "tensor": [[5.55, 0, 0], [0, 5.65, -0.12], [0, -0.12, 5.77]]}, {"site": "Ti", "mean": 5.26, "tensor": [[5.44, 0, 0], [0, 5.23, 0.25], [0, 0.15, 5.1]]}, {"site": "O1", "mean": -2.97, "tensor": [[-2.38, 0, 0], [0, -2.2, 0], [0, 0, -4.34]]}, {"site": "O2", "mean": -3.04, "tensor": [[-3.68, 0.86, 0], [0.86, -3.33, 0], [0, 0, -2.1]]}, {"site": "O3", "mean": -3.0, "tensor": [[-2.37, 0, 0], [0, -2.28, 0.11], [0, 0.04, -4.34]]}, {"site": "O4", "mean": -2.69, "tensor": [[-1.83, 0, 0], [0, -1.99, -0.27], [0, -0.15, -4.24]]}, {"site": "O5", "mean": -3.06, "tensor": [[-3.57, -0.92, -0.04], [-0.92, -3.52, -0.16], [-0.12, -0.14, -2.09]]}, {"site": "O6", "mean": -3.07, "tensor": [[-3.42, 0.83, 0.02], [0.86, -3.67, 0.03], [0, 0.02, -2.1]]}]}, "measured": ["Measured on PbZr0.6Ti0.4O3 (alloy, R3m): refractive index 2.45 (film, at 800 nm, ellipsometry)."], "structure": {"cell": {"a": 5.692, "b": 28.484, "c": 4.302}, "sites": [["Pb", "2a", 0, 0, 0], ["Pb", "4e", 0, 0.2032, 0.0131], ["Pb", "4e", 0, 0.3966, 0.0047], ["Zr", "2b", 0, 0.5, 0.5668], ["Zr", "4e", 0, 0.1037, 0.5698], ["Ti", "4e", 0, 0.2977, 0.5634], ["O", "2b", 0, 0.5, 0.1096], ["O", "4c", 0.25, 0.25, 0.6586], ["O", "4e", 0, 0.1043, 0.1116], ["O", "4e", 0, 0.2967, 0.1571], ["O", "8f", 0.2369, 0.3457, 0.6532], ["O", "8f", 0.2477, 0.0516, 0.6505]], "relaxed_in": "r²SCAN", "starting_structure": "a calculated one from the Alexandria database"}, "ground_state": {"method": "r²SCAN", "program": "dft", "energy_above_hull_meV_per_atom": 31, "magnetic_order": "none"}, "notes_on_the_results": {"notes": ["The field's k-mesh was a little too coarse. So HSE06's response is corrected by two thirds of the change that r²SCAN shows from that mesh to a converged one, since HSE06's electronic permittivity changed by about that share in our tests. Uncorrected, the mean electronic permittivity is 5.32.", "The structure's stability wasn't tested in HSE06. In r²SCAN a vibration at Γ is imaginary, at 48i cm⁻¹."]}, "run_times": {"this_property": ["HSE06 single point (25 atoms, 12 k-points): 27 s on 16 vCPUs (AMD EPYC).", "HSE06 DFPT permittivity and Born charges with their ground state (25 atoms, 12 k-points): 18 min on 16 vCPUs (AMD EPYC).", "r²SCAN DFPT permittivity and Born charges with their ground state (25 atoms, 12 k-points): 88 s on 16 vCPUs (AMD EPYC).", "r²SCAN DFPT permittivity and Born charges with their ground state (25 atoms, 30 k-points, further k-points of its own for the field's response): 48 s on 16 vCPUs (AMD EPYC).", "Together these used 5.5 vCPU-hours."]}}